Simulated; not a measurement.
{"formula": "Ba2CuO2I2", "space_group": "I4/mmm", "property": "effective masses", "method": {"name": "r²SCAN+rVV10 without spin–orbit coupling or phonons, as the bare bands' conductivity masses, averaged over each edge's carriers at 300 K", "program": "The DFT code and BoltzTraP2 26.3.1", "known_error": "We have no test on magnets, whose masses depend strongly on the functional."}, "notes": ["A carrier's mass is the harmonic mean over directions.", "The distance to the next band is the least at one k-point, among the states within 0.1 eV of the edge.", "The moments are held in their order, which a real crystal may have lost at 300 K. Another order, even of nearly the same energy, can halve or double a heavy mass.", "Values are capped at 50 mₑ. A heavier mass is only rough, and the interpolation's noise can make it far too light.", "The remaining notes are on the crystal's structure and ground state.", "Without a U, the gap in r²SCAN+rVV10 of a compound with moments on an open d shell can be several times too narrow.", "With spin–orbit coupling a gap in r²SCAN+rVV10 is usually too narrow, so it needn't be nearer the real one than the gap without.", "r²SCAN+rVV10 can choose the wrong magnetic order, or give one to a crystal that really has none."], "caution": "Some of these results are doubtful; see the notes after them.", "structure": {"cell": {"a": 4.145, "c": 20.514}, "sites": [["Ba", "4e", 0, 0, 0.4124], ["Cu", "2a", 0, 0, 0], ["O", "4c", 0, 0.5, 0], ["I", "4e", 0, 0, 0.176]], "relaxed_in": "r²SCAN+rVV10", "starting_structure": "a calculated one from the Alexandria database"}, "values": {"electron_mass_mₑ": 0.99, "electron_masses_by_direction_mₑ": {"in the ab plane": 0.66, "along c": "over 50"}, "electron_density_of_states_mass_mₑ": 1.9, "effective_density_of_conduction_states_at_300_K_per_cm3": 6.6e+19, "distance_to_the_next_conduction_band_of_its_spin_eV": 3.7, "hole_mass_mₑ": 1.1, "hole_masses_by_direction_mₑ": {"in the ab plane": 0.88, "along c": 1.9}, "hole_density_of_states_mass_mₑ": 2.3, "effective_density_of_valence_states_at_300_K_per_cm3": 8.9e+19, "distance_to_the_next_valence_band_of_its_spin_eV": 0.0}, "ground_state": {"method": "r²SCAN+rVV10", "program": "dft", "energy_above_hull_meV_per_atom": 54, "magnetic_order": "antiferromagnetic"}, "notes_on_the_results": {"notes": ["Spin–orbit coupling, which is left out, takes much of r²SCAN+rVV10's gap, so the real masses may be far from these, and even several times lighter.", "Electrons: 0.66 mₑ in the ab plane and 240 along c, with a harmonic mean of 0.99. Their density-of-states mass, with all bands and valleys, is 1.91 mₑ. At the edge's own wavevector, the next band of its spin lies 3.96 eV higher. Among the states within 0.1 eV of the edge, that vertical distance falls to about 3.70 eV.", "Two bands of one spin meet at the valence top, to within 5 meV.", "The gap of these bands, 0.24 eV, is well under HSE06's, 1.62, but HSE06 can overstate the gaps of such compounds, so either may be the nearer.", "The magnetic cell is twice as large as the crystal's primitive cell. That folds the bands, so the next band can be the same one, brought from another wavevector."]}, "run_times": {"this_property": ["r²SCAN+rVV10 single point with band energies, 7 runs (14 atoms, 128 k-points, spin-polarised): from 23 s (bands at 1 k-point) to 88 s (bands at 320 k-points) on 16 vCPUs (AMD EPYC), summing to 6.4 min.", "BoltzTraP2, band interpolation and Boltzmann transport (14 atoms, 12 bands, 632 irreducible k-points): 22 s on 4 vCPUs (Intel Xeon).", "Together these used 1.7 vCPU-hours."]}}